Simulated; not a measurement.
{"formula": "Mg2Ga4Ge", "space_group": "I4/mmm", "property": "relaxed structure and formation energy", "method": {"name": "r²SCAN", "program": "dft", "known_error": "On alloys and other crystals with few anions or none in our tests, it missed measured formation enthalpies by 0.05 eV per atom and volumes by 1.5% on average. Its competing phases and elements may have used any of our builds. Put on one zero, their energies agreed within 0.13 meV per atom in nine of ten, but about one magnetic run in fifty ended in another state."}, "notes": ["A learned potential took the relaxation's first steps, and DFT finished it. No distortion of lower symmetry was looked for, except any that an order of spins or orbitals brings, so the crystal may be unstable against one.", "The hull is built from a list of measured and predicted phases of these elements, in the same method. Most of those were relaxed by a learned potential and then loosely by DFT, which in a few left the potential's cell as it was.", "The states at the Fermi level are averaged over about 0.1 eV.", "The formation energy is relative to hcp Mg, α-Ga and diamond Ge.", "Our list of phases has no other structure of this formula, so none was compared."], "structure": {"cell": {"a": 8.736, "c": 6.91}, "sites": [["Mg", "8h", 0.2023, 0.2023, 0], ["Ga", "16n", 0, 0.3015, 0.3154], ["Ge", "4e", 0, 0, 0.2057]], "relaxed_in": "r²SCAN", "before_relaxation": {"source": "a calculated one, made by putting other elements into a structure from the Materials Project or the Crystallography Open Database and relaxing it with the learned potential PET-OMat", "space_group": "I4/mmm", "cell": {"a": 8.865, "c": 7}, "sites": [["Mg", "8h", 0.2018, 0.2018, 0], ["Ga", "16n", 0, 0.3011, 0.3149], ["Ge", "4e", 0, 0, 0.2123]]}}, "values": {"formation_energy_eV_per_atom": -0.095, "energy_above_hull_meV_per_atom": 56, "cohesive_energy_eV_per_atom": 2.76, "band_gap_eV": 0.0, "states_at_fermi_level_per_eV_per_atom": 0.22, "unenhanced_sommerfeld_coefficient_mJ_per_K2_per_mol_of_atoms": 0.51, "density_g_per_cm3": 5.04, "volume_Å3_per_atom": 18.83, "magnetic_order": "none", "dimensions_of_bonding": 3, "is_polar": false, "nearest_neighbours_Å": {"Ga–Ga": 2.55, "Ga–Ge": 2.74, "Mg–Ge": 2.88}, "neighbours": {"Mg": "2 Ge at 2.88 Å and 8 Ga (4 at 2.90 and 4 at 2.94 Å)", "Ga": "3 Ga (1 at 2.55 and 2 at 2.61 Å), 1 Ge at 2.74 Å and 4 Mg (2 at 2.90 and 2 at 2.94 Å)", "Ge": "4 Ga at 2.74 Å, 1 Ge at 2.84 Å and 4 Mg at 2.88 Å"}, "shortest_distances_of_other_pairs_Å": {"Mg–Mg": 3.53}, "lowest_mixture_of_other_formulas": [{"formula": "Ga", "share_of_atoms": 0.571}, {"formula": "Mg2Ge", "space_group": "Fm-3m", "share_of_atoms": 0.429, "formation_energy_eV_per_atom": -0.351, "structure_is_from": "the Materials Project"}], "energy_above_that_mixture_meV_per_atom": 56}, "notes_on_the_results": {"notes": ["No moments survive from a start with parallel spins.", "Its electrons could fill whole bands, but these overlap the next by at least 1.32 eV."]}, "run_times": {"relaxation_and_ground_state": ["The learned potential PET-MAD, first guess at the structure, which DFT may not use (14 atoms): 17 s on 4 vCPUs (AMD EPYC).", "r²SCAN single point, 4 runs (14 atoms): from 8 s (5×5×5 k-mesh, light settings) to 18 s (7×7×7 k-mesh) on 4 vCPUs (AMD EPYC), summing to 52 s.", "r²SCAN relaxation (14 atoms, 192 k-points, 6 steps): 11 s on 16 vCPUs (AMD EPYC).", "r²SCAN single point with band energies (14 atoms, 192 k-points, bands at 84 k-points): 13 s on 16 vCPUs (AMD EPYC).", "Together these used 11 vCPU-minutes."]}}